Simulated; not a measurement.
{"material": "Pd₅B₂ on c-BN(001)", "family": "contacts to nitride semiconductors", "design": {"semiconductor": "c-BN", "face": "(001)", "contact": "Pd5B2"}, "name": "Pd₅B₂ on c-BN(001)", "semiconductor": "c-BN", "semiconductor_face": "(001)", "contact": "Pd5B2", "contact_structure": "relaxed from COD 1525620", "contact_space_group": "C2/c", "spin": "none, so any magnetic order is left out", "terminating_element": null, "segregated_element": null, "method": "Periodic cells of alternating semiconductor and contact, each with two interfaces and its own orientation of the contact, which takes the strain. The learned potential PET-MAD chose each cell's endings and arrangement. Our DFT code then relaxed all but the semiconductor's middle in r²SCAN (PAW, 480 eV). A barrier joins r²SCAN's Fermi level to the bulk's HSE06 band edges through the electrostatic potential in that middle, with spin–orbit coupling in the valence edge. It and the interface energy are means of the cell's two interfaces. The interface energy is against the bulk semiconductor and the strained contact, whose strain energy is the learned potential's, at the chemical potentials given, which are in the middle of any range that is left free, and against the pure element for any added atoms. That with no reservoir has each cell at the potentials that favour it least, of those that the two crystals allow. A relaxation has settled once its forces are under 0.12 eV/Å and the next step promises under 0.03 eV, or once they are under 0.35 eV/Å and two steps have gained under 0.03 eV.", "check_against_measurements": {"summary": "This method failed its comparison with measurements on such contacts. Against published electron barriers of 13 contacts on GaN and AlN, it was 1.16 eV off (root mean square), though studies of n-type and p-type layers differ by more than that among themselves. Within one study, the difference between two contacts was 1.00 eV off, which is worse than the 0.42 eV of predicting none. AlGaN₂, BN, most compounds and interface energies are unchecked. That comparison came before the search was made to favour stoichiometric faces, and a rerun of most of its cases was still worse than predicting none. The calculated gaps of GaN and AlN are 3.15 and 5.61 eV, against a measured 3.43 (Liu et al., MRS Proceedings) and 6.02 (Physical Review B 82, 075208, 2010). So these values are this method's, and aren't known to be a real contact's.", "properties": {}}, "notes": ["with one cell, the barrier is that of the arrangement found, and another search could give a different one", "every interface is clean and at 0 K; the search lets the outer 3 to 4 Å of each crystal mix, which for a reactive metal can take up most or all of the contact, as that may be only 11 Å thick", "the search is short and can miss the lowest arrangement, and the barriers have no image lowering or band bending", "the k-mesh is shifted to leave out the zone's centre, so states at a band's very edge aren't sampled; a negative barrier means that the Fermi level lies in the band, and its size is rough", "VASP supplied the band edges' small steps from the k-mesh to the true extrema, and the spin–orbit shift", "in choosing the cells, any more or less N than a stoichiometric face has was priced at whichever end of the semiconductor's range of chemical potentials favours it least"], "electron_barrier_eV": 2.92, "hole_barrier_eV": 2.86, "hse06_band_gap_eV": 5.78, "interface_energy_J_per_m2": 3.31, "interface_energy_with_no_reservoir_J_per_m2": 3.42, "values_are": "means over the cells", "cells_without_a_result": 0, "barrier_standard_error_eV": 0.27, "barrier_standard_error_is": "from the 0.27 eV by which such a contact's cells usually scatter", "chemical_potentials_against_the_elements_eV": {"B": -0.47, "N": -2.17, "Pd": -0.19}, "cells": [{"contact_face": "(100)", "contact_strains_percent": [2.9, -6.9], "area_angstrom2": 26.1, "formula": "B44N34Pd23", "electron_barrier_eV": 2.92, "hole_barrier_eV": 2.86, "interface_energy_J_per_m2": 3.31, "rough_electron_barriers_at_the_semiconductors_upper_and_lower_faces_from_the_field_in_its_middle_eV": [3.17, 2.68], "k_mesh": [6, 6, 1], "largest_force_eV_per_angstrom": 0.276, "relaxation_settled": true, "thickest_mixed_layer_angstrom": 0.0, "contact_atoms": 33, "contact_atoms_over_3.6_angstrom_from_the_semiconductors": 21, "structure_from_the_learned_potential": {"lattice_angstrom": [[5.11, 0.0, 0.0], [0.0, 5.11, 0.0], [1.568, 0.684, 31.544]], "species": ["B", "B", "Pd", "Pd", "Pd", "Pd", "Pd", "Pd", "Pd", "B", "B", "B", "B", "N", "N", "N", "N", "B", "B", "B", "B", "N", "N", "N", "N", "B", "B", "B", "B", "N", "N", "N", "N", "B", "B", "B", "B", "N", "N", "N", "N", "B", "B", "B", "B", "N", "N", "N", "N", "B", "B", "B", "B", "N", "N", "N", "N", "B", "B", "B", "B", "N", "N", "N", "N", "B", "B", "B", "B", "N", "N", "N", "N", "B", "B", "B", "B", "N", "N", "Pd", "Pd", "B", "B", "Pd", "Pd", "Pd", "Pd", "B", "B", "Pd", "Pd", "Pd", "Pd", "Pd", "Pd", "B", "B", "Pd", "Pd", "Pd", "Pd"], "cartesian_positions_angstrom": [[1.622, 4.607, -12.484], [3.957, 2.172, -11.902], [1.114, 1.272, -11.586], [0.031, 3.813, -11.337], [2.619, 3.754, -10.919], [3.802, 1.295, -10.044], [1.261, 2.544, -8.865], [1.268, 0.015, -8.874], [3.861, 3.832, -8.559], [2.522, 2.602, -7.207], [2.532, 5.064, -7.209], [0.029, 5.069, -7.198], [0.036, 2.596, -7.192], [2.585, 1.278, -6.378], [5.086, 1.277, -6.368], [2.533, 3.833, -6.273], [0.017, 3.834, -6.266], [1.284, 1.276, -5.426], [3.835, 1.276, -5.419], [3.831, 3.832, -5.371], [1.28, 3.833, -5.358], [1.281, 0.011, -4.511], [3.835, 2.545, -4.513], [3.833, 0.007, -4.51], [1.28, 2.542, -4.512], [2.559, 2.549, -3.6], [2.558, 0.007, -3.599], [5.112, 2.549, -3.6], [5.112, 0.007, -3.6], [2.555, 3.832, -2.71], [2.555, 1.278, -2.71], [5.11, 3.832, -2.71], [5.11, 1.278, -2.71], [3.832, 1.278, -1.807], [3.832, 3.832, -1.807], [1.278, 1.278, -1.807], [1.278, 3.832, -1.807], [3.832, 2.555, -0.903], [3.832, 5.11, -0.903], [1.278, 2.555, -0.903], [1.278, 5.11, -0.903], [0.0, 0.0, 0.0], [0.0, 2.555, 0.0], [2.555, 0.0, 0.0], [2.555, 2.555, 0.0], [0.0, 1.278, 0.903], [0.0, 3.832, 0.903], [2.555, 1.278, 0.903], [2.555, 3.832, 0.903], [1.278, 3.832, 1.807], [1.278, 1.278, 1.807], [3.832, 3.832, 1.807], [3.832, 1.278, 1.807], [1.278, 5.11, 2.71], [1.278, 2.555, 2.71], [3.832, 5.11, 2.71], [3.832, 2.555, 2.71], [2.558, 2.554, 3.604], [2.558, -0.001, 3.604], [-0.002, 2.556, 3.609], [-0.001, -0.001, 3.611], [2.561, 1.276, 4.506], [2.56, 3.831, 4.506], [5.105, 3.831, 4.521], [5.107, 1.278, 4.52], [1.288, 1.277, 5.39], [1.286, 3.832, 5.388], [3.827, 1.273, 5.415], [3.826, 3.83, 5.414], [1.294, 5.108, 6.293], [1.297, 2.556, 6.294], [3.814, 5.106, 6.34], [3.819, 2.552, 6.339], [2.541, 5.111, 7.169], [2.548, 2.554, 7.17], [0.036, 5.112, 7.232], [0.035, 2.557, 7.234], [0.068, 1.28, 8.071], [0.07, 3.832, 8.068], [2.251, 1.281, 8.863], [2.269, 3.843, 8.874], [4.313, 1.249, 9.199], [4.325, 3.854, 9.2], [3.934, 2.538, 10.772], [4.944, 5.088, 10.779], [1.373, 2.919, 11.788], [2.387, 0.355, 11.676], [0.894, 4.499, 13.046], [2.881, 1.952, 12.988], [4.896, 1.195, 13.269], [3.966, 3.754, 13.296], [1.502, 3.007, 14.639], [2.23, 0.463, 14.42], [3.989, 2.353, 15.651], [4.994, 4.946, 15.802], [0.693, 1.672, 16.415], [2.947, 4.136, 15.922], [1.527, 3.222, 17.477], [2.478, 0.654, 17.164], [4.082, 3.637, 18.087], [5.131, 1.131, 18.528]]}, "structure_relaxed_in_r2scan": {"lattice_angstrom": [[5.11, 0.0, 0.0], [0.0, 5.11, 0.0], [1.57, 0.757, 31.528]], "species": ["B", "B", "Pd", "Pd", "Pd", "Pd", "Pd", "Pd", "Pd", "B", "B", "B", "B", "N", "N", "N", "N", "B", "B", "B", "B", "N", "N", "N", "N", "B", "B", "B", "B", "N", "N", "N", "N", "B", "B", "B", "B", "N", "N", "N", "N", "B", "B", "B", "B", "N", "N", "N", "N", "B", "B", "B", "B", "N", "N", "N", "N", "B", "B", "B", "B", "N", "N", "N", "N", "B", "B", "B", "B", "N", "N", "N", "N", "B", "B", "B", "B", "N", "N", "Pd", "Pd", "B", "B", "Pd", "Pd", "Pd", "Pd", "B", "B", "Pd", "Pd", "Pd", "Pd", "Pd", "Pd", "B", "B", "Pd", "Pd", "Pd", "Pd"], "cartesian_positions_angstrom": [[1.613, 4.66, -12.454], [4.052, 2.184, -11.873], [1.012, 1.334, -11.583], [0.031, 3.888, -11.315], [2.616, 3.698, -10.948], [3.725, 1.246, -10.044], [1.259, 2.533, -8.879], [1.268, 0.011, -8.888], [3.854, 3.815, -8.615], [2.537, 2.596, -7.222], [2.566, 5.07, -7.232], [-0.004, 5.071, -7.217], [0.016, 2.598, -7.206], [2.585, 1.279, -6.37], [5.088, 1.279, -6.362], [2.539, 3.835, -6.281], [0.019, 3.835, -6.269], [1.281, 1.273, -5.45], [3.835, 1.275, -5.423], [3.832, 3.828, -5.39], [1.282, 3.832, -5.376], [1.28, 0.013, -4.516], [3.834, 2.548, -4.505], [3.834, -0.001, -4.507], [1.281, 2.536, -4.519], [2.554, 2.548, -3.61], [2.555, 0.007, -3.609], [5.116, 2.548, -3.61], [5.114, 0.007, -3.609], [2.555, 3.832, -2.71], [2.555, 1.278, -2.71], [5.11, 3.832, -2.71], [5.11, 1.278, -2.71], [3.832, 1.278, -1.807], [3.832, 3.832, -1.807], [1.278, 1.278, -1.807], [1.278, 3.832, -1.807], [3.832, 2.555, -0.903], [3.832, 5.11, -0.903], [1.278, 2.555, -0.903], [1.278, 5.11, -0.903], [0.0, 0.0, 0.0], [0.0, 2.555, 0.0], [2.555, 0.0, 0.0], [2.555, 2.555, 0.0], [0.0, 1.278, 0.903], [0.0, 3.832, 0.903], [2.555, 1.278, 0.903], [2.555, 3.832, 0.903], [1.278, 3.832, 1.807], [1.278, 1.278, 1.807], [3.832, 3.832, 1.807], [3.832, 1.278, 1.807], [1.278, 5.11, 2.71], [1.278, 2.555, 2.71], [3.832, 5.11, 2.71], [3.832, 2.555, 2.71], [2.559, 2.557, 3.61], [2.557, 0.002, 3.61], [-0.004, 2.558, 3.618], [-0.002, 0.001, 3.618], [2.562, 1.28, 4.506], [2.558, 3.834, 4.508], [5.108, 3.834, 4.524], [5.106, 1.28, 4.521], [1.287, 1.281, 5.4], [1.285, 3.831, 5.405], [3.825, 1.28, 5.427], [3.826, 3.834, 5.427], [1.294, 5.112, 6.294], [1.29, 2.554, 6.306], [3.821, 5.112, 6.335], [3.814, 2.556, 6.348], [2.544, 5.106, 7.188], [2.536, 2.562, 7.204], [0.041, 5.112, 7.235], [0.032, 2.558, 7.252], [0.075, 1.275, 8.077], [0.068, 3.839, 8.077], [2.245, 1.27, 8.912], [2.24, 3.842, 8.928], [4.313, 1.2, 9.201], [4.305, 3.91, 9.198], [3.988, 2.545, 10.742], [5.016, 5.095, 10.78], [1.455, 2.934, 11.813], [2.441, 0.366, 11.701], [0.963, 4.47, 13.108], [2.968, 1.928, 13.028], [4.992, 1.186, 13.256], [4.029, 3.741, 13.245], [1.54, 2.998, 14.677], [2.335, 0.434, 14.426], [4.023, 2.409, 15.618], [5.019, 5.007, 15.771], [0.647, 1.733, 16.475], [2.982, 4.169, 16.039], [1.435, 3.326, 17.511], [2.42, 0.772, 17.16], [3.987, 3.758, 18.034], [5.054, 1.244, 18.557]]}}], "notes_on_the_results": {"notes": ["the search could add or remove atoms at the chemical potentials given, as if from a reservoir, and the interface energy includes what that gained; had the two crystals been their only source, with pure elements left over, the same cells would give 3.42 J/m², or less if those elements reacted in turn"]}, "run_times": ["structure search with the learned potential PET-MAD, 2 runs (101 to 157 atoms): 577 to 969 s each on 16 vCPUs (AMD EPYC).", "r²SCAN relaxation in our DFT code (101 atoms): 265 s on 16 vCPUs (Intel Xeon).", "r²SCAN single point in our DFT code (101 atoms): 484 s on 16 vCPUs (Intel Xeon)."]}